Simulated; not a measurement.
{"formula": "La2YRhO6", "space_group": "P2_1/c", "property": "point defect", "of": {"defect": "N on O's site", "site": ["O", "4e", 0.3678, 0.2098, 0.0563]}, "method": {"name": "HSE06 supercell at one k-point, with the atoms held where r²SCAN left them after a search in PBEsol, and corrected for its size", "program": "VASP 6.6.1, with our DFT code for the band gap and the permittivities, and pydefect 0.10.1 for the correction"}, "notes": ["Charges from +1 to −1 were calculated, in a supercell of 80 atoms whose images lie 11.4 Å apart. There, at one mean-value k-point, away from Γ, VASP relaxed twelve defect structures with PBEsol, and then, with r²SCAN, the best at each charge that the defect held. A relaxation stops, often at its first step in the second functional, once it is predicted to gain under 4 meV more in the first or 8 meV in the second, and that gain is counted. One that runs out of steps may have up to 50 meV left. The size correction (after Kumagai and Oba) uses a static permittivity of 21 to 23 by axis. Of three sites it is on the one that is lowest at a charge of −1, by 0.01 and 0.08 eV in PBEsol. Its other charges were started only there, and on another site its levels may differ.", "Each charge's spin was chosen at a k-point that splits degenerate levels, and in PBEsol unless another came close there, so a higher one may be the true one. Only the nearest neighbours are listed, so longer bonds may be left out.", "In such a compound of Rh, HSE06's gap may be too wide as well as too narrow, and the levels' depths err with it.", "The remaining notes are on the crystal's structure and ground state.", "In our tests on compounds of Rh, Ir, Pd, Pt or Au with oxygen or a halogen, the gap in r²SCAN was typically 30 to 50% narrower than HSE06's, which may itself be too wide."], "caution": "Some of these results are doubtful; see the notes after them.", "values": {"host_band_gap_eV": 3.63, "stable_charges": [1, 0, -1], "transition_levels": [{"charges": "+1/0", "above_valence_band_eV": 0.86, "below_conduction_band_eV": 2.77}, {"charges": "0/-1", "above_valence_band_eV": 1.37, "below_conduction_band_eV": 2.26}]}, "structure": {"cell": {"a": 5.712, "b": 5.904, "c": 9.88, "beta": 124.25}, "sites": [["La", "4e", 0.2673, 0.0536, 0.7509], ["Y", "2a", 0, 0, 0], ["Rh", "2d", 0.5, 0, 0.5], ["O", "4e", 0.1536, 0.0382, 0.2612], ["O", "4e", 0.2649, 0.6949, 0.0554], ["O", "4e", 0.3678, 0.2098, 0.0563]], "relaxed_in": "r²SCAN", "starting_structure": "a calculated one from the Alexandria database"}, "ground_state": {"method": "r²SCAN", "program": "our DFT code", "energy_above_hull_meV_per_atom": 32, "magnetic_order": "none"}, "notes_on_the_results": {"notes": ["VASP then ran HSE06 on three of the defect's structures and on the perfect cell, with the atoms held. Those are the states that were stable in r²SCAN or might become so, and the hybrid hasn't tested any other charge. The valence-band top is the perfect cell's highest level, moved by r²SCAN's step from its k-point to the true top, and the gap of 3.6 eV is HSE06's by our DFT code.", "As the Fermi level rises through the gap, the defect's charge goes from +1 to 0, then −1. (+1/0) lies 0.86 eV above the valence-band top and 2.77 eV below the conduction-band bottom. (0/−1) lies 1.37 eV above the valence-band top and 2.26 eV below the conduction-band bottom.", "Counting from the valence-band top, the study from r²SCAN's energies, in the same gap, has (+1/0) at 1.14 eV; (0/−1) at 1.58 eV.", "At a charge of −1, it has 1 Rh at 2.04 Å, 1 Y at 2.19 Å and 3 La at 2.43 to 2.74 Å, where O had 1 Rh at 2.07 Å, 1 Y at 2.22 Å and 3 La at 2.43 to 2.89 Å. At a charge of 0, with one unpaired electron and 85% of the atoms' spin on one N and one Rh, it has 1 Rh at 1.92 Å, 1 Y at 2.29 Å and 3 La at 2.51 to 2.87 Å, where O had 1 Rh at 2.07 Å, 1 Y at 2.22 Å and 3 La at 2.43 to 2.89 Å. At a charge of +1, with two unpaired electrons and 87% of the atoms' spin on one Rh and one N, it has 1 Rh at 1.82 Å, 1 Y at 2.39 Å and 3 La at 2.61 to 2.95 Å, where O had 1 Rh at 2.07 Å, 1 Y at 2.22 Å and 3 La at 2.43 to 2.89 Å.", "At a charge of +1, HSE06 leaves a force of 0.9 eV/Å, net of any in the perfect cell, on an atom, so that state might gain up to some tenths of an eV by relaxing."], "on_the_method": {"known_error": "Only two deep acceptors' levels were checked, which were 0.06 and 0.13 eV deeper than measured."}}, "run_times": {"this_property": ["Our DFT code, r²SCAN single point (20 atoms, 36 k-points): 19 s on 4 vCPUs (Intel Xeon).", "Our DFT code, HSE06 single point with band energies (20 atoms, 36 k-points, bands at 6 k-points): 3.5 min on 16 vCPUs (Intel Xeon).", "Our DFT code, r²SCAN single point with band energies (20 atoms, 80 k-points, bands at 4 k-points): 24 s on 4 vCPUs (Intel Xeon).", "Our DFT code, r²SCAN DFPT Γ-point phonons, permittivity and Born charges with their ground state (20 atoms, 60 k-points, further k-points of its own for the field's response): 96 s on 16 vCPUs (Intel Xeon).", "pydefect, finite-size charge corrections, 14 runs: 2 to 3 s each on 4 vCPUs, summing to 29 s.", "Its runs, timed or not, include those on the perfect crystal, and the semilocal search for the defect's structures."]}}